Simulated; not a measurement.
{"formula": "CuGaS2", "space_group": "I-42d", "property": "the band gap in LAK, TASK, mTASK or HLE17, semilocal stand-ins for a hybrid", "method": {"name": "a meta-GGA made for gaps, starting from the crystal as relaxed in r²SCAN", "program": "VASP 6.6.1", "settings": {"functional": "mTASK"}, "run_in": "mTASK", "in_general": "Each meta-GGA is self-consistent on the ground state's structure and magnetic order, without spin–orbit coupling. In our tests against measured gaps, mean errors for s–p semiconductors and wide-gap insulators were: TASK +0.1 and −0.5 eV, mTASK +0.4 and +0.5, LAK −0.2 and −2.4, HLE17 −0.3 and −1.7, and r²SCAN −0.6 and −2.5. All were low for oxides with empty d shells, and TASK averaged −0.7 in oxides and fluorides. VASP gives the levels, and our own scripts find the band edges. Any check in GPAW calls Libxc through a wrapper of our own for LAK and HLE17, and makes some of its PAW files afresh."}, "structure": {"cell": {"a": 5.319, "c": 10.513}, "sites": [["Cu", "4a", 0, 0, 0], ["Ga", "4b", 0, 0, 0.5], ["S", "8d", 0.2501, 0.25, 0.125]], "relaxed_in": "r²SCAN", "starting_structure": "a measured one from the Crystallography Open Database"}, "values": {"band_gap_in_mTASK_in_eV": 1.95, "excess_of_the_least_direct_gap_over_the_band_gap_in_mTASK_in_eV": 0}, "notes_on_the_results": {"notes": ["Band gap in mTASK, by VASP, on the structure that r²SCAN gave: 1.95 eV, direct, at Γ.", "Band gap in r²SCAN itself, by our DFT code in the ground state: 1.25 eV, direct, at Γ."]}, "run_times": {"this_calculation": ["VASP, mTASK ground state and band-edge search (8 atoms, 75 k-points): 2.5 min on 16 vCPUs (AMD EPYC)."]}}